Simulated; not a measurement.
{"formula": "SrIr6SiAs3", "space_group": "P-6m2", "property": "Mössbauer parameters", "of": {"nucleus": "193Ir"}, "method": {"name": "r²SCAN", "program": "dft", "known_error": "These runs use's own PAW data, which differ from the ground state's."}, "notes": ["Spin–orbit coupling is left out, which can move the gradients at and beside Ir. In our tests it moved some heavy elements' by next to nothing, and Bi's in Bi₂Se₃ by over half."], "values": {"sites": {"Ir1": {"isomer_shift_mm_per_s": -1.49, "quadrupole_splitting_mm_per_s": -1.38, "Vzz_1e21_V_per_m2": -8.12, "asymmetry": 0.79, "Vzz_axis": "at right angles to c (towards a neighbouring Si)"}, "Ir2": {"isomer_shift_mm_per_s": -1.13, "quadrupole_splitting_mm_per_s": -1.21, "Vzz_1e21_V_per_m2": -7.3, "asymmetry": 0.7, "Vzz_axis": "at right angles to c"}}, "mean_isomer_shift_mm_per_s": -1.31}, "structure": {"cell": {"a": 7.18, "c": 3.88}, "sites": [["Sr", "1a", 0, 0, 0], ["Ir", "3j", 0.5303, 0.4697, 0], ["Ir", "3k", 0.2048, 0.7952, 0.5], ["Si", "1c", "1/3", "2/3", 0], ["As", "3k", 0.8101, 0.1899, 0.5]], "relaxed_in": "r²SCAN", "starting_structure": "a calculated one from the Open Quantum Materials Database"}, "ground_state": {"method": "r²SCAN", "program": "dft", "energy_above_hull_meV_per_atom": 64, "magnetic_order": "none"}, "notes_on_the_results": {"notes": ["The parameters are for atoms at rest. Velocities are for the γ ray of 73 keV. The splitting has the sign of eQVzz, for the ground level's tabulated quadrupole moment Q of +751 mb (Stone, IAEA, INDC(NDS)-0833, 2021). A site's number counts its element's sites in the structure's order.", "By Löwdin's projections in the DFT code, Ir1's d orbitals hold 8.09 electrons, and dxy + dx²−y² − (dxz + dyz)/2 − dz² is −0.01, with z along the axis of Vzz; Ir2's d orbitals hold 8.11 electrons, and dxy + dx²−y² − (dxz + dyz)/2 − dz² is +0.07, with z along the axis of Vzz. These counts move charge from anions to cations, so they compare only between sites with like neighbours, and to about 0.03 electron. A positive imbalance makes Vzz more positive, but uneven p orbitals, which aren't counted, often outweigh it.", "The isomer shift is against Ir metal, from the density at the nucleus by a straight line that is fitted to the measured shifts of 7 sites. So few sites make the known error itself unsure, and five of them are complex ions, which we calculated in salts of our own choice."]}, "run_times": {"this_property": ["r²SCAN single point with electric field gradients (11 atoms, 1,296 k-points): 49 s on 4 vCPUs (Intel Xeon).", "r²SCAN single point with electric field gradients on a coarser k-mesh as a check (11 atoms, 637 k-points): 37 s on 4 vCPUs (Intel Xeon).", "r²SCAN single point (11 atoms, 637 k-points): 47 s on 4 vCPUs (AMD EPYC).", "Together these used 8.9 vCPU-minutes."]}}